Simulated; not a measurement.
{"series": "Ti(CH3)(Cp)* (Cp is cyclopentadienyl, C5H5), on the clean faces of conductors", "what_changes": "the face", "about": "These values are gathered from the members' own records, and the series may have further members that aren't given here. A pair of members is compared in the methods that have both. The methods disagree on it if two put it in opposite orders, each by more than any stated margin, and it's otherwise too close to tell if one is within that margin. Signs are counted likewise. A percentage is null where the mean size is within the margin. Agreement between methods doesn't show that they're right.", "quantities": [{"quantity": "the energy of Ti(solid) + 6 CH4(g) → Ti(CH3)(Cp)* + 8 H2(g), in eV", "methods_and_checks": ["Plane-wave PAW DFT. rev-vdW-DF2 made the structures and vibrations, from starts that learned potentials proposed, and r²SCAN+rVV10, optB88-vdW and RPBE are single points on those structures. optB88-vdW is close kin to rev-vdW-DF2, so their agreement shows little, and RPBE has no dispersion, so it binds large fragments too weakly. A star marks what is adsorbed. Each fragment is alone in its cell on a clean face, where a film that grows is crowded and rough. Energies are electronic, with no zero-point energy unless they say so. Against 9 binding energies of H, O and small molecules on Ru, Rh and Ir, derived from measurements, the mean absolute error was 0.33 eV (29% of the mean size) in rev-vdW-DF2, 0.49 (43%) in r²SCAN+rVV10, 0.33 (29%) in optB88-vdW and 0.29 (25%) in RPBE. In rev-vdW-DF2, all of them were too strong. RPBE's error is mostly that of NH₃ and two alkanes, which it binds too weakly or not at all. In rev-vdW-DF2, 7 differences between them of over 0.2 eV (0.61 on average) were 25% off, and 100% had the right sign. So rev-vdW-DF2 missed our pass mark (0.2 eV and 25%, with differences under 50% off and 85% right in sign). Trends between faces are barely tested. No measured case had a halogen, a precursor or a large ligand, or was on Mo or a compound. In all 26 whole reactions that were checked against tabulated enthalpies (of metal halides, carbonyls and RuO₄), all four methods put the way from the gaseous precursor to the film too far uphill, by a mean 1.6 to 1.9 eV a molecule (47% to 57% of the mean size). Their spread doesn't show this error, and how it's shared among the steps is unknown."], "members": [{"member": "Al₃Ti(110)", "rev-vdW-DF2": 4.61, "r²SCAN+rVV10": 5.17, "optB88-vdW": 4.57, "RPBE": 6.22}, {"member": "C49-TiSi₂(021)", "rev-vdW-DF2": 3.85, "r²SCAN+rVV10": 4.3, "optB88-vdW": 3.84, "RPBE": 5.68}, {"member": "C54-TiSi₂(111)", "rev-vdW-DF2": 4.54, "r²SCAN+rVV10": 5.16, "optB88-vdW": 4.51, "RPBE": 6.35}, {"member": "C54-TiSi₂(131)", "rev-vdW-DF2": 2.91, "r²SCAN+rVV10": 3.39, "optB88-vdW": 2.85, "RPBE": 4.82}, {"member": "TiN(100)", "rev-vdW-DF2": 4.66, "r²SCAN+rVV10": 5.08, "optB88-vdW": 4.47, "RPBE": 6.65}, {"member": "TiSi(210)", "rev-vdW-DF2": 3.95, "r²SCAN+rVV10": 4.52, "optB88-vdW": 3.91, "RPBE": 5.8}, {"member": "Ti₅Si₃(0001)", "note": "It has no spin in r²SCAN+rVV10, which would make the slab a stronger magnet. Its energy includes rev-vdW-DF2's change with spin less the clean slab's, of -0.03 eV. It had the program's warning on its electronic state: unconfirmed state.", "rev-vdW-DF2": 3.27, "r²SCAN+rVV10": 3.83, "optB88-vdW": 3.32, "RPBE": 5.57}], "agreement": {"margin": 0.05, "all methods but RPBE": {"on_each_member's_sign": {"agree": 7, "disagree": 0}, "on_each_pair's_order": {"agree": 18, "disagree": 1, "too_close_to_tell": 2}}, "all methods": {"on_each_member's_sign": {"agree": 7, "disagree": 0}, "on_each_pair's_order": {"agree": 18, "disagree": 3}}, "r²SCAN+rVV10 against rev-vdW-DF2": {"on_each_member's_sign": {"agree": 7, "disagree": 0}, "on_each_pair's_order": {"agree": 18, "disagree": 1, "too_close_to_tell": 2}, "mean_difference": 0.523, "mean_absolute_difference_as_percent_of_the_mean_size": 13.2, "mean_absolute_difference_in_changes_between_members_as_percent_of_their_mean_size": 10.7}, "optB88-vdW against rev-vdW-DF2": {"on_each_member's_sign": {"agree": 7, "disagree": 0}, "on_each_pair's_order": {"agree": 19, "disagree": 0, "too_close_to_tell": 2}, "mean_difference": -0.0457, "mean_absolute_difference_as_percent_of_the_mean_size": 1.5, "mean_absolute_difference_in_changes_between_members_as_percent_of_their_mean_size": 9.6}, "RPBE against rev-vdW-DF2": {"on_each_member's_sign": {"agree": 7, "disagree": 0}, "on_each_pair's_order": {"agree": 19, "disagree": 1, "too_close_to_tell": 1}, "mean_difference": 1.9, "mean_absolute_difference_as_percent_of_the_mean_size": 47.9, "mean_absolute_difference_in_changes_between_members_as_percent_of_their_mean_size": 29.1}}}]}